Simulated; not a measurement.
{"fragment": "H", "formula": "H", "covered_by": "H*, 6 in the cell, or 6.0 a nm²", "face": "Rh(111)", "about": "Part of a network of reactions for the thermal atomic layer deposition of Rh on itself. The slab was cut from the crystal at rev-vdW-DF2's lattice (a = 3.811 Å), and is 6.6 Å thick, with its lowest 50% of atoms held. In rev-vdW-DF2's tests of this slab with Cl, CO and an adatom, a finer k-mesh than the energies' moved an energy of adsorption by up to 0.01 eV (0.6%), a wider cell (where the site was the same) by 0.04 eV (2.1%), and more held layers by 0.06 eV (3.0%), where the percentages are of those energies' mean size. The clean slab has no moment in rev-vdW-DF2, but r²SCAN+rVV10 has a magnetic state that is 3 meV an atom lower, which isn't used.", "method": "Plane-wave PAW DFT in our DFT code. rev-vdW-DF2 made the structures and vibrations, from starts that learned potentials proposed, and r²SCAN+rVV10, optB88-vdW and RPBE are single points on those structures. optB88-vdW is close kin to rev-vdW-DF2, so their agreement shows little. RPBE has no dispersion, so it binds large fragments too weakly, to the slab and to each other. A star marks what is adsorbed. Energies are electronic, with no zero-point energy unless they say so. PET-MAD ran with D3 dispersion. The slab is Rh64, with its lowest 32 atoms held, in a cell of 1.01 nm² by 20 Å, with a dipole correction. Its k-mesh is 2×2 shifted for structures and 3×3 shifted for energies, which are extrapolated from a Gaussian smearing of 0.2 eV. Each energy had a search for lower electronic states. rev-vdW-DF2's also tested for a magnet, and the other methods have spin only where it found one. In a bond or a structure the slab's atoms are marked (s) and the layer's (l), and z is from the slab's highest atom under the layer alone. Atoms count as bonded within 1.22 times the sum of their covalent radii plus 0.1 Å, and hollows of different stacking aren't told apart. Wavenumbers are with the slab held still, so by the reduced mass the stretch of a bond to one of its atoms is too low, by up to about half where that atom is much the lighter. The layer is held still too, so the stretch of a heavy atom's bond to one of its light atoms can be several times too low. The layer's copies are spectators, and whatever the equation names is added to them. Every structure has that same count, which stay whole on the slab but are arranged anew, and its energy is taken against the layer alone, as its own search arranged it, which needn't be the lowest way. What is added can squeeze the spectators into the rest of a small cell, which can cost more than on a wide face at this coverage. Only a metal atom that is added, bare or in a complex, may bond to spectators, and not if one of its ligands is their like. Any other bond to one counts as another species, and so as another step. Whether such a layer would form, or last at a process's temperature, isn't tested here.", "the_layer_alone_in_rev-vdW-DF2": {"copies_by_their_bonds": {"H to 3 Rh": 6}}, "known_errors": ["Against 9 binding energies of H, O and small molecules on Ru, Rh and Ir, derived from measurements, the mean absolute error was 0.33 eV (29% of the mean size) in rev-vdW-DF2, 0.49 (43%) in r²SCAN+rVV10, 0.33 (29%) in optB88-vdW and 0.29 (25%) in RPBE. In rev-vdW-DF2, all of them were too strong. RPBE's error is mostly that of NH₃ and two alkanes, which it binds too weakly or not at all. In rev-vdW-DF2, 7 differences between them of over 0.2 eV (0.61 on average) were 25% off, and 100% had the right sign. So rev-vdW-DF2 missed our pass mark (0.2 eV and 25%, with differences under 50% off and 85% right in sign). Trends between faces are barely tested. No measured case had a halogen, a precursor or a large ligand, or was on Mo or a compound.", "That check is of clean faces. Among spectators only two values were checked, water's binding among O on Ru and CO's barrier to burning among O on Rh (with 0.44 of a layer, against the measured 0.5), and the mean absolute error was 0.18 eV (20% of the mean size) in rev-vdW-DF2, 0.33 (37%) in r²SCAN+rVV10, 0.18 (21%) in optB88-vdW and 0.27 (30%) in RPBE. These are too few for a pass.", "A lower arrangement may exist. A fragment that is no step's reactant has seldom had such a start.", "Of 161 random states and tops on covered faces, a search twice as long from another seed found one lower by over 0.1 eV for 29 (18%), by 1.12 eV at most, and only a higher one for 25. It found one for 1 of the 2 that had none.", "In 14 random cases with no spin in the narrower cells, VASP's r²SCAN+rVV10 gave the saddles' heights over their two ends within 0.008 eV of this program's on average (1.0% of their mean size), and 0.04 eV at worst."], "search": "The learned potential PET-MAD relaxed 72 starts, and then 32 changes to the lowest. Another learned potential relaxed the lowest again. DFT relaxed 4 of the proposed structures.", "reaction": "0.5 H2(g) → H*", "its_energy_eV": {"covered": {"rev-vdW-DF2": -0.48, "r²SCAN+rVV10": -0.6, "optB88-vdW": -0.41, "RPBE": -0.32, "range": "0.28 eV, 62% of their mean size (0.19 eV without RPBE)", "signs": "agree"}, "clean": {"rev-vdW-DF2": -0.52, "r²SCAN+rVV10": -0.64, "optB88-vdW": -0.46, "RPBE": -0.37}}, "rise_from_the_clean_face_eV": {"rev-vdW-DF2": 0.04, "r²SCAN+rVV10": 0.03, "optB88-vdW": 0.05, "RPBE": 0.05, "range": "0.02 eV, of values near zero (0.02 eV without RPBE)", "signs": "too near zero to tell"}, "in_rev-vdW-DF2": {"bonded": "H to 3 Rh", "bonded_on_the_clean_face": "H to 3 Rh", "bonds_to_the_slab_Å": {"H1–Rh(s)": [1.81, 1.85, 1.88]}, "bader_charge_e": -0.15, "work_function_eV": {"the_layer_alone": 5.48, "with_it": 5.48}, "wavenumbers_cm-1": "685 815 1133", "to_the_nearest_spectators_Å": ["H1–H(l) 2.71", "H1–H(l) 2.72", "H1–H(l) 2.75"], "structure_Å": "H1 0.00 0.00 0.96; Rh(s) 1.37 0.79 -0.01; Rh(s) -0.01 -1.61 0.00; Rh(s) -1.33 0.77 -0.01; H(l) -2.70 -0.05 0.94; H(l) 2.72 0.01 0.96; H(l) 1.34 -2.40 0.97"}, "run_times": ["a search for a fragment's layers with the learned potential PET-MAD (88 atoms): 686 s on 16 vCPUs (AMD EPYC).", "anneals by molecular dynamics, and relaxations with a learned potential, and not DFT (70 atoms): 62 s on one shared H100.", "relaxations with a learned potential, and not DFT, 2 runs (70 to 71 atoms): 1 s each on one shared H100.", "rev-vdW-DF2 relaxation of a slab in our DFT code, 8 runs (70 to 71 atoms): 22 to 84 s each on 16 vCPUs (AMD EPYC, Intel Xeon).", "rev-vdW-DF2 single point on a slab in our DFT code, with a search for lower electronic states, 4 runs (70 to 71 atoms): 67 to 340 s each on 16 vCPUs (AMD EPYC, Intel Xeon).", "a search for a fragment's poses with the learned potential PET-MAD (65 atoms): 43 s on 16 vCPUs (AMD EPYC).", "a search for a fragment's poses among spectators with the learned potential PET-MAD (71 atoms): 131 s on 16 vCPUs (AMD EPYC).", "r²SCAN+rVV10 single point on a slab in our DFT code, with a search for lower electronic states, 2 runs (70 to 71 atoms): 119 to 269 s each on 16 vCPUs (AMD EPYC, Intel Xeon).", "optB88-vdW single point on a slab in our DFT code, with a search for lower electronic states, 2 runs (70 to 71 atoms): 33 to 40 s each on 16 vCPUs (AMD EPYC).", "RPBE single point on a slab in our DFT code, with a search for lower electronic states, 2 runs (70 to 71 atoms): 29 to 58 s each on 16 vCPUs (AMD EPYC, Intel Xeon).", "rev-vdW-DF2 force constants of an adsorbate by finite differences in our DFT code (71 atoms): 94 s on 16 vCPUs (Intel Xeon)."]}